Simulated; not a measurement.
{"material": "amorphous SiO₂/largely crystalline HfO₂ with an oxide layer of 75% La and 25% Tc", "family": "dipole layers between amorphous silica and largely crystalline hafnia", "design": {"dopant": "La", "codopant": "Tc", "share": 25}, "added_cations_1e14_per_cm2": {"La": 5.44, "Tc": 1.81}, "method": "Learned potentials made this structure. NEP89 quenched the two films, and PET-MAD relaxed them, and then, with every mass set to 25 u, melted the middle of the stack at 5000 K, held it at 3200 K for 4.5 ps, cooled it to 1400 K in 9 ps and then to 100 K, and relaxed it. r²SCAN at 500 eV (PAW, Γ point, dipole correction) then relaxed it for up to 12 steps, towards 0.12 eV/Å. Atoms tagged 0 stayed where the potentials put them, and those tagged 2 moved as one body. The undoped stacks' and crystalline oxides' values were calculated beforehand in the DFT code, with the same PAW files. A threshold shift is the vacuum step of a blank, which is the same stack with a layer of HfO₂, less this stack's. In trials with Tc alone, no chain of bonds joined the silica to the hafnia in 8 of 11 cells. The shift of such a cell is that of two separate faces with the oxide between them, and not of a bonded gate stack.", "check_against_measurements": "This method missed its check: for six elements, differences between mean shifts were 0.32 V off, where 0.25 was allowed and predicting no change gives 0.44. That supports a large change's direction, and not its size. The other quantities are unchecked. No measured shift was compared for Tc.", "limits": "There is no silicon channel, gate metal or fixed charge, and the layer was put at the interface by hand. The potentials have no explicit long-range electrostatics. PET-MAD's energies favour large dipoles more than r²SCAN's do, so it probably exaggerates differences between layers. The slab's free faces can set its gap. The melt's height is fixed by an assumed volume for each oxide, which the added thickness mostly repeats.", "note": "This is one small glass. Its step scatters from glass to glass by 0.6 to 1.2 V, depending on the layer, so only the mean of many is a prediction. A state's shares are as the DFT code divides it among the atoms, and another division would give other shares.", "zero_of_the_shifts": "The blank only adds HfO₂ to HfO₂, which should shift nothing, yet its vacuum step lies 0.26 ± 0.05 V from that of the stack with no layer, for an unknown cause. So the zero of these shifts is unsure by about that much, and those from the blank were mostly more negative than the measured ones.", "threshold_shift_of_all_cells_V": {"mean": -0.511, "standard_error": 0.071, "cells": 113, "mean_from_the_stack_with_no_layer": -0.247}, "r2SCAN": {"vacuum_step_hafnia_less_silica_eV": -2.317, "slab_gap_eV": 1.194, "highest_filled_state_shares": {"Si": 0.02, "O": 0.93, "Hf": 0.01, "La": 0.04, "Tc": 0.0}, "lowest_empty_state_shares": {"Si": 0.0, "O": 0.49, "Hf": 0.01, "La": 0.02, "Tc": 0.48}, "threshold_shift_V": 0.712, "largest_force_left_eV_per_angstrom": 1.257, "dopants": {"La": {"effective_coordination_number": 4.87, "oxygen_bond_angstrom": 2.417, "share_of_its_oxygens_on_Si": 0.38, "share_of_its_oxygens_on_Hf": 0.45}, "Tc": {"effective_coordination_number": 3.99, "oxygen_bond_angstrom": 1.724, "share_of_its_oxygens_on_Si": 0.0, "share_of_its_oxygens_on_Hf": 0.25}}, "Si_O_Si_bridges": 44, "oxygens_on_one_Si": 9, "O_O_bonds": 0}, "structure_from_the_learned_potentials": {"cell_angstrom": [10.5, 10.5, 30.0], "elements": "Si Si O O Si O O Si O Si Si Si O O O O Si Si O O O O Si O O O O O Si O Si O O O O O Si O Si O Si O O O O O O O O O Si O Si Si Si Si O Si O O O O O Si Si O O O O O O Si O Hf O Hf O O O O O O O O O Hf O Hf Hf O O O O O O Hf Hf O Hf Hf O O O O O O Hf Hf O Hf Hf Hf O O Hf O Hf O O Hf O Hf O O Hf Hf O Hf O O O O O O Hf O O O O Hf O Hf O O O O O La O La O O O O La O Tc La O O O O La La O O O Tc", "tags": "011000010001101000101101010110100101011010111000000101110001111011010101222121111121211212211212111121122221112122212222222212112221112211221111111111111111111111111111", "positions_angstrom": [[4.136, 7.156, 6.206], [7.419, 9.889, 11.561], [7.81, 3.309, 11.187], [8.192, 3.64, 8.524], [0.783, 10.255, 5.858], [3.46, 0.611, 8.89], [5.888, 6.121, 8.424], [3.948, 6.365, 11.521], [10.328, 5.417, 7.803], [1.398, 2.364, 6.351], [1.23, 7.497, 5.777], [6.351, 7.645, 12.74], [6.061, 9.053, 11.97], [1.045, 3.868, 5.927], [2.837, 2.814, 10.096], [9.166, 0.664, 8.723], [3.33, 0.616, 7.282], [4.938, 7.411, 8.821], [5.012, 6.725, 12.742], [4.761, 0.127, 6.743], [5.874, 2.369, 12.735], [5.902, 3.48, 17.495], [5.347, 4.935, 7.402], [3.25, 0.717, 11.666], [4.253, 4.158, 8.312], [8.165, 10.169, 13.017], [7.31, 9.97, 6.959], [1.143, 6.244, 9.861], [8.897, 7.322, 10.737], [4.71, 5.647, 6.087], [8.789, 3.928, 9.963], [0.608, 2.029, 7.732], [0.932, 1.259, 5.222], [1.09, 0.831, 10.012], [3.703, 7.352, 7.765], [4.203, 4.869, 10.964], [5.804, 9.42, 7.027], [5.501, 2.756, 10.097], [4.967, 2.092, 17.4], [8.168, 1.87, 6.577], [10.46, 1.6, 9.149], [9.794, 10.191, 6.454], [8.298, 8.881, 10.7], [7.038, 0.786, 10.876], [2.429, 6.557, 12.048], [0.265, 6.257, 5.334], [1.03, 7.616, 7.406], [5.348, 8.243, 5.959], [2.071, 10.156, 6.876], [5.714, 8.797, 8.531], [7.937, 3.423, 6.951], [10.091, 2.966, 9.972], [8.584, 0.428, 7.201], [2.688, 1.175, 10.241], [4.176, 3.668, 9.862], [0.906, 6.186, 11.511], [6.418, 3.913, 6.774], [10.377, 4.962, 6.24], [2.784, 7.264, 5.349], [4.365, 7.37, 10.317], [10.215, 7.326, 11.734], [8.851, 5.462, 10.471], [8.93, 6.398, 16.35], [0.256, 6.779, 8.571], [6.492, 2.273, 11.275], [7.608, 6.852, 12.024], [2.973, 2.084, 6.653], [9.464, 7.515, 9.172], [0.846, 8.879, 5.007], [0.317, 4.94, 12.362], [8.918, 4.305, 5.996], [7.43, 9.76, 14.404], [3.548, 0.265, 24.929], [10.168, 7.263, 23.466], [6.034, 2.014, 23.166], [8.567, 5.478, 20.854], [6.032, 5.513, 23.173], [4.639, 7.34, 21.21], [9.908, 0.218, 21.338], [7.045, 1.975, 19.438], [9.799, 5.794, 19.276], [1.863, 8.992, 19.208], [0.783, 9.011, 23.173], [1.912, 5.741, 19.232], [0.781, 5.514, 23.179], [0.682, 7.301, 19.704], [10.16, 1.704, 12.291], [2.255, 2.014, 24.558], [5.991, 0.157, 19.652], [8.797, 3.762, 24.934], [8.758, 2.019, 22.97], [9.542, 2.275, 14.897], [7.101, 9.035, 19.221], [3.51, 2.02, 22.974], [7.387, 0.197, 21.143], [10.168, 3.763, 23.463], [3.346, 2.076, 20.896], [0.419, 10.335, 14.26], [7.271, 5.022, 16.871], [8.511, 2.021, 20.927], [6.033, 9.012, 23.17], [9.809, 8.957, 19.371], [7.195, 5.35, 19.203], [3.509, 9.011, 22.977], [3.546, 3.763, 24.932], [8.755, 5.512, 22.977], [2.254, 5.512, 24.562], [3.305, 8.991, 20.742], [9.736, 1.808, 19.331], [8.466, 8.952, 20.88], [2.254, 9.012, 24.561], [0.485, 0.096, 19.531], [8.797, 0.266, 24.924], [8.795, 7.263, 24.936], [7.503, 9.012, 24.558], [7.365, 7.196, 20.968], [10.171, 0.264, 23.457], [6.356, 3.762, 24.984], [3.505, 5.512, 22.976], [7.505, 2.014, 24.554], [3.545, 7.262, 24.931], [4.921, 0.264, 23.459], [6.358, 0.265, 24.984], [1.105, 3.762, 24.99], [3.197, 5.529, 20.787], [7.503, 5.512, 24.561], [0.751, 7.429, 17.444], [5.967, 3.791, 19.7], [1.108, 0.264, 24.984], [1.105, 7.265, 24.993], [6.355, 7.264, 24.986], [2.134, 0.514, 20.652], [4.681, 3.686, 21.322], [4.647, 0.256, 21.228], [4.917, 3.763, 23.458], [8.757, 9.009, 22.976], [2.128, 7.329, 21.161], [9.9, 7.266, 21.362], [0.783, 2.015, 23.17], [4.918, 7.261, 23.46], [4.68, 5.46, 19.449], [5.956, 7.156, 19.461], [4.621, 8.978, 19.157], [9.865, 3.778, 21.236], [0.632, 7.178, 14.771], [1.74, 2.23, 14.048], [6.011, 0.007, 14.632], [4.206, 1.181, 13.778], [8.728, 3.722, 17.402], [0.455, 3.886, 18.923], [8.236, 9.93, 15.779], [7.362, 3.78, 21.168], [5.909, 0.71, 17.561], [0.487, 0.582, 17.551], [5.508, 8.983, 16.499], [6.174, 6.848, 17.392], [0.207, 1.502, 13.856], [8.609, 4.801, 13.022], [7.373, 4.794, 14.961], [6.862, 8.136, 14.248], [4.044, 2.018, 16.14], [2.183, 3.624, 20.646], [8.56, 1.47, 17.158], [1.496, 9.48, 16.294], [3.531, 9.505, 15.668], [4.377, 2.135, 19.033], [0.807, 4.803, 16.397], [0.146, 6.364, 16.184]]}, "structure_after_r2SCAN": {"cell_angstrom": [10.5, 10.5, 30.0], "elements": "Si Si O O Si O O Si O Si Si Si O O O O Si Si O O O O Si O O O O O Si O Si O O O O O Si O Si O Si O O O O O O O O O Si O Si Si Si Si O Si O O O O O Si Si O O O O O O Si O Hf O Hf O O O O O O O O O Hf O Hf Hf O O O O O O Hf Hf O Hf Hf O O O O O O Hf Hf O Hf Hf Hf O O Hf O Hf O O Hf O Hf O O Hf Hf O Hf O O O O O O Hf O O O O Hf O Hf O O O O O La O La O O O O La O Tc La O O O O La La O O O Tc", "tags": "011000010001101000101101010110100101011010111000000101110001111011010101222121111121211212211212111121122221112122212222222212112221112211221111111111111111111111111111", "positions_angstrom": [[4.136, 7.156, 6.206], [7.504, 9.985, 11.493], [7.806, 3.37, 11.211], [8.192, 3.64, 8.524], [0.783, 10.255, 5.858], [3.46, 0.611, 8.89], [5.888, 6.121, 8.424], [3.932, 6.447, 11.504], [10.328, 5.417, 7.803], [1.398, 2.364, 6.351], [1.23, 7.497, 5.777], [6.4, 7.66, 12.515], [6.116, 9.167, 11.953], [1.045, 3.868, 5.927], [2.836, 2.812, 10.11], [9.166, 0.664, 8.723], [3.33, 0.616, 7.282], [4.938, 7.411, 8.821], [5.033, 6.806, 12.697], [4.761, 0.127, 6.743], [5.942, 2.138, 12.762], [6.057, 2.731, 17.177], [5.347, 4.935, 7.402], [3.284, 0.657, 11.604], [4.253, 4.158, 8.312], [8.244, 10.215, 12.934], [7.31, 9.97, 6.959], [1.199, 6.359, 9.837], [8.863, 7.361, 10.647], [4.71, 5.647, 6.087], [8.807, 3.889, 9.956], [0.608, 2.029, 7.732], [0.932, 1.259, 5.222], [1.089, 0.818, 10.032], [3.703, 7.352, 7.765], [4.093, 4.948, 10.947], [5.804, 9.42, 7.027], [5.487, 2.846, 10.191], [5.073, 1.378, 17.177], [8.168, 1.87, 6.577], [10.466, 1.574, 9.144], [9.794, 10.191, 6.454], [8.378, 8.963, 10.656], [7.124, 0.858, 10.769], [2.443, 6.786, 12.036], [0.265, 6.257, 5.334], [1.03, 7.616, 7.406], [5.348, 8.243, 5.959], [2.071, 10.156, 6.876], [5.714, 8.797, 8.531], [7.937, 3.423, 6.951], [10.079, 2.902, 9.996], [8.584, 0.428, 7.201], [2.688, 1.174, 10.217], [4.152, 3.707, 9.878], [0.972, 6.275, 11.459], [6.418, 3.913, 6.774], [10.377, 4.962, 6.24], [2.784, 7.264, 5.349], [4.398, 7.443, 10.322], [10.137, 7.265, 11.741], [9.015, 5.412, 10.407], [8.806, 6.004, 16.799], [0.256, 6.779, 8.571], [6.53, 2.296, 11.295], [7.483, 6.841, 11.591], [2.973, 2.084, 6.653], [9.44, 7.514, 9.116], [0.846, 8.879, 5.007], [0.581, 4.951, 12.272], [8.918, 4.305, 5.996], [7.76, 9.482, 14.318], [3.752, -0.481, 24.615], [10.371, 6.517, 23.152], [6.238, 1.268, 22.852], [8.777, 4.747, 20.529], [6.235, 4.767, 22.859], [4.849, 6.604, 20.903], [10.126, -0.513, 21.0], [7.24, 1.23, 19.143], [10.043, 5.053, 18.972], [2.073, 8.213, 19.042], [0.986, 8.266, 22.859], [2.143, 5.027, 18.887], [0.984, 4.768, 22.865], [0.926, 6.55, 19.456], [10.325, 2.331, 12.562], [2.458, 1.268, 24.244], [6.2, -0.609, 19.383], [9.0, 3.016, 24.62], [8.961, 1.273, 22.656], [10.432, 1.876, 15.269], [7.306, 8.299, 18.945], [3.714, 1.274, 22.66], [7.604, -0.535, 20.853], [10.371, 3.017, 23.149], [3.53, 1.347, 20.606], [1.291, 10.57, 13.63], [7.312, 4.399, 16.66], [8.75, 1.275, 20.592], [6.236, 8.266, 22.856], [10.02, 8.177, 19.052], [7.363, 4.663, 18.895], [3.712, 8.265, 22.663], [3.749, 3.017, 24.618], [8.958, 4.766, 22.663], [2.457, 4.766, 24.248], [3.511, 8.24, 20.475], [9.948, 1.058, 18.956], [8.685, 8.214, 20.563], [2.457, 8.266, 24.247], [0.71, -0.685, 19.154], [9.0, -0.48, 24.61], [8.998, 6.517, 24.622], [7.706, 8.266, 24.244], [7.578, 6.457, 20.666], [10.374, -0.482, 23.143], [6.559, 3.016, 24.669], [3.709, 4.766, 22.662], [7.708, 1.268, 24.24], [3.749, 6.516, 24.617], [5.124, -0.482, 23.145], [6.561, -0.481, 24.67], [1.309, 3.016, 24.676], [3.395, 4.763, 20.472], [7.706, 4.766, 24.247], [0.984, 6.871, 17.112], [6.16, 3.063, 19.415], [1.311, -0.482, 24.67], [1.308, 6.519, 24.679], [6.558, 6.518, 24.672], [2.33, -0.167, 20.275], [4.886, 2.956, 21.034], [4.838, -0.486, 20.934], [5.12, 3.017, 23.144], [8.96, 8.263, 22.661], [2.342, 6.532, 20.919], [10.108, 6.517, 21.063], [0.986, 1.269, 22.856], [5.121, 6.515, 23.146], [4.88, 4.718, 19.155], [6.132, 6.455, 19.164], [4.811, 8.249, 18.871], [10.081, 3.026, 20.896], [-0.1, 6.572, 14.59], [2.295, 2.633, 13.886], [6.393, -0.35, 14.896], [4.37, 0.745, 13.609], [8.776, 3.098, 17.172], [0.69, 3.15, 18.556], [9.033, 9.472, 15.356], [7.579, 3.052, 20.848], [5.939, -0.036, 17.364], [0.792, -0.255, 17.215], [5.245, 8.324, 16.166], [6.156, 6.185, 17.099], [0.84, 1.748, 13.8], [8.902, 4.998, 12.865], [7.772, 4.474, 14.798], [7.174, 7.894, 13.974], [4.084, 1.326, 15.968], [2.385, 2.896, 20.285], [8.659, 0.902, 16.874], [1.169, 8.949, 15.459], [3.377, 8.848, 15.199], [4.541, 1.505, 18.783], [0.554, 4.283, 16.095], [-0.089, 5.868, 16.175]]}, "run_times": ["melt and quench of 2 cells with the learned potential PET-MAD, 64 runs (168 atoms): 2,134 to 11,784 s each on 4 vCPUs (AMD EPYC, Intel Xeon).", "r²SCAN relaxation, 128 runs (168 atoms): 155 to 1,141 s each on 16 vCPUs (AMD EPYC, Intel Xeon).", "HSE06 single point, 4 runs (168 atoms): 984 to 2,833 s each on 16 vCPUs (AMD EPYC, Intel Xeon)."]}